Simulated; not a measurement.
{"defect": "interstitial O", "place": "2.1 Å into the monoclinic HfO₂ from interface 1, monoclinic HfO₂(001) under amorphous SiO₂", "stack": "monoclinic HfO₂(001) on amorphous SiO₂", "series": ["interstitial O in a stack of monoclinic HfO₂(001) on amorphous SiO₂, by its depth at interface 1, monoclinic HfO₂(001) under amorphous SiO₂", "interstitial O beside site 227 in a stack of monoclinic HfO₂(001) on amorphous SiO₂, and in stacks of the same bonding, by the share of Zr among Hf and Zr"], "model": "The clean cell has 267 atoms and is 11.5 × 11.6 Å in the plane. It repeats 13 Å of monoclinic HfO₂ and 14 Å of amorphous SiO₂, with no vacuum. The periodic stack has 13 Å of monoclinic HfO₂(001), at its own lattice, and 14 Å of amorphous SiO₂, with two abrupt interfaces and no hydrogen. The glass was melted and quenched between the crystal's faces, with springs to keep the crystal whole, on the learned potential NEP89, and then annealed on the learned potential PET-MAD, while a restraint kept the layers from polarising along the normal. This one was chosen from 8 that r²SCAN relaxed, by their energies, gaps, built-in fields and odd coordinations. r²SCAN aged it by keeping whichever of 377 local disturbances lowered it, and relaxed its atoms and its period. It is one model of many possible local structures.", "method": "Plane-wave PAW DFT in our DFT code, with waves that fade out about a cutoff of 510 eV and end at 561, the one k-point (¼, ¼, ¼) and 0.01 eV of Gaussian smearing. The meta-GGA r²SCAN and the screened hybrid HSE06 each relaxed all the atoms, at a fixed lattice. The learned potential PET-MAD, which knows no charge, relaxed 120 starts near this site and proposed 31 forms. Rough neutral single points, and then the relaxed states' orbitals, suggested which charges could be stable with the Fermi level between about -0.5 and 6.9 eV on HSE06's scale below. No charge past ±4 was tried, nor past ±2 in a cell that differs from the clean one only by an O atom or an added H. r²SCAN relaxed the likeliest forms, and some that were built by rule, with the charge +2, +1, 0, −1 or −2. In each charge that it held, it also relaxed any new form among the lowest two that another learned potential found from those forms and 32 or more distortions. That search had two rounds, whose starts and forms are counted together, repeats included. The second had more and other distortions, and handed up to twice as many forms to r²SCAN. HSE06 relaxed the lowest of them and further starts, with the charge +2, +1, 0, −1 or −2. Each charge's lowest state was then solved again, in every functional, with a free spin and a search for lower electronic states. A charge counts only if it stays at the defect. Its periodic images are removed by this study's own solution of Komsa and Pasquarello's model, with a Gaussian charge and a fitted dipole between layers of calculated permittivity, lined up at the far atoms. As a check, HSE06 relaxed each state again in a cell of twice the area, without that search. A layer's band edges are calculated apart, in the same functional on a k-mesh, and lined up by the potential at its inner atoms. They are the bulk material's, and lack a thin layer's confinement, though a monolayer's are those of the lone sheet. A crystal's have r²SCAN's shift from spin–orbit coupling, which nothing else has, and a glass's lie in the tails of its bands. No energy has vibrations or temperature.", "known_errors": "Against 10 measured levels of dangling bonds at Si and SiC under SiO₂, HSE06 was 0.58 eV off on average (28% of the gap). That failed our check, as it did no better between like cases than predicting no change. On Si its +1/0 levels were on average 0.31 eV too low (28%), and its 0/−1 levels 0.13 eV too high (12%). On SiC those of a C adatom over a second-layer C, which may not be the measured centre, were 2.01 eV too high (62%). Against 46 measured levels of main-group defects in bulk crystals, placed in the middle of such stacks' channels, HSE06 gave a value for 43, and was 0.13 eV off on average (7% of the gap). That missed our marks, but beat predicting no change between like cases. Against 24 measured levels of transition metals placed likewise, HSE06 was 0.18 eV off on average (13% of the gap). That passed our check. Against 9 measured levels in insulators, which are less surely assigned, HSE06 gave a value for 7, and was 0.54 eV off on average (8% of the insulator's calculated gap), mostly too low. That missed our marks, but beat predicting no change between like cases. Against 36 measured valence offsets at insulators, HSE06 was 0.73 eV off on average (36% of their size), mostly too low. That missed our marks, but beat predicting no change between like cases. HSE06's isotropic hyperfine couplings were a median of 22% from 9 measured ones. That missed our marks, but beat predicting no change between like cases. This stack's HSE06 barrier for holes from monoclinic HfO₂ into amorphous SiO₂, as a mean over its interfaces, is 0.44 eV (43%) under the median of 2 laboratories' measurements. A 4×4 k-mesh moved r²SCAN's formation energies of seven defects by up to 0.03 eV (about 1%) in a stack on Si that is 12 Å wide, and a Si vacancy's by 0.18 eV (about 5%) in one of 11 Å. The search for forms had one round unless the method says two, and it can miss a lower one, above all in a glass. After one round, a harder search put some charge over 0.1 eV lower in r²SCAN in 18 of 70 random defects, by 0.55 eV on average (19% of those formation energies) and up to 1.3. After two, a third round did so in 8 of 50 others, by 0.47 eV on average (23% of those formation energies) and up to 1.0. A state with fewer than two unpaired electrons had our DFT code's light search for lower electronic states, and its standard one lowered none of 180 such states. In 139 defects, VASP's r²SCAN levels on the same structures differed by 0.02 eV on average (0.8% of the first layer's HSE06 gap).", "notes": ["In HSE06 these atoms have left their sites in the clean stack, by up to 2.3 Å: in charge +2, O266; in charge 0, O138 and O227; in charge −2, O227. The energies and levels of such a charge include that rearrangement.", "In charge +2 the atoms ended in different forms in HSE06 and r²SCAN, so part of their difference is one of structure.", "In HSE06's charge −2 the stack has rebonded well beyond the defect, and an atom over 5 Å away has moved by over 1 Å. Its energy and levels include that rearrangement.", "In HSE06's charge 0 and −2 the added atom has displaced one of the stack's own, which leaves O227 as the interstitial. ", "In HSE06's charge +2 the added atom has pushed one of the stack's own over 2 Å away. The place given is the added atom's, and the trap may lie several Å from it.", "A cell of twice the area moves HSE06's energy of charge 0 by +0.20 eV and −2 by +0.25 eV, so the values aren't converged to better than that.", "The defect may have further levels in its own layer's wider gap, since a charge whose orbital lies in the bands of monoclinic HfO₂ can't be kept on it here.", "In charge +2 it lies 3.1 Å into the amorphous SiO₂ from interface 1, monoclinic HfO₂(001) under amorphous SiO₂.", "In charge +1 it lies 1.2 Å into the amorphous SiO₂ from interface 1, monoclinic HfO₂(001) under amorphous SiO₂."], "conventions": "Edges, levels and orbitals count from each functional's own valence edge of monoclinic HfO₂, where that layer comes nearest to the defect. A formation energy has the Fermi level there, and exchanges atoms with O₂ molecules. Atoms keep their numbers in the clean stack. The near atoms' places count from the defect's centre, with z across the layers. Each is at its periodic image nearest that, so a bond may cross the cell's edge. An IAO charge is an atom's charge in our DFT code's intrinsic atomic orbitals. A distortion includes any shift of whole layers against each other, which so small a cell can exaggerate.", "band_edges_eV": {"HSE06": {"monoclinic HfO₂": {"valence": 0.0, "conduction": 5.68}, "amorphous SiO₂": {"valence": -0.54, "conduction": 6.93}}, "HISS": {"monoclinic HfO₂": {"valence": 0.0, "conduction": 6.51}, "amorphous SiO₂": {"valence": -0.62, "conduction": 7.92}}, "TASK": {"monoclinic HfO₂": {"valence": 0.0, "conduction": 5.51}, "amorphous SiO₂": {"valence": -0.47, "conduction": 8.03}}, "r²SCAN": {"monoclinic HfO₂": {"valence": 0.0, "conduction": 4.58}, "amorphous SiO₂": {"valence": -0.45, "conduction": 5.92}}, "G₀W₀ from HSE06, in the bulk crystal, on HSE06's scale, with no like correction to the defect's levels": {"known_error": "G₀W₀'s edges aren't shown to be better than the hybrids'. It has no vertex terms or vibrations, its gap of Si is 1.41 eV, or 26% over the 1.12 measured at room temperature, and a start from r²SCAN made seven crystals' gaps 6 to 15% narrower.", "monoclinic HfO₂": {"valence": -0.84, "conduction": 5.76}}}, "lowest held charges as the Fermi level rises through the gap of monoclinic HfO₂": {"HSE06": ["+2", "0", "−2"], "HISS": ["+2", "0", "−2"], "r²SCAN": ["+2", "0", "−2"]}, "charge_transition_levels": [{"charges": "+2/+1", "eV": {"HSE06": 2.52, "HISS": 2.99, "TASK": 3.0, "r²SCAN": 1.51}, "against monoclinic HfO₂": {"in the gap": ["HSE06", "HISS", "TASK", "r²SCAN"]}, "in_HSE06": {"both_charges_can_be_the_lowest": false, "mass_weighted_distortion_angstrom_root_u": 14.4, "note": "The two charges differ in their bonds, so the distortion and any relaxation energy include that rebonding, which may have a barrier.", "from the edges of monoclinic HfO₂, eV": {"over_valence": 2.52, "under_conduction": 3.17}, "from the edges of amorphous SiO₂, eV": {"over_valence": 3.06, "under_conduction": 4.41}, "eV in a cell of twice the area": 2.42}}, {"charges": "+2/0", "eV": {"HSE06": 1.85, "HISS": 2.33, "TASK": 1.7, "r²SCAN": 0.92}, "against monoclinic HfO₂": {"in the gap": ["HSE06", "HISS", "TASK", "r²SCAN"]}, "in_HSE06": {"both_charges_can_be_the_lowest": true, "mass_weighted_distortion_angstrom_root_u": 28.4, "note": "The two charges differ in their bonds, so the distortion and any relaxation energy include that rebonding, which may have a barrier.", "from the edges of monoclinic HfO₂, eV": {"over_valence": 1.85, "under_conduction": 3.83}, "from the edges of amorphous SiO₂, eV": {"over_valence": 2.39, "under_conduction": 5.08}, "eV in a cell of twice the area": 1.88}}, {"charges": "+1/0", "eV": {"HSE06": 1.19, "HISS": 1.68, "TASK": 0.39, "r²SCAN": 0.34}, "against monoclinic HfO₂": {"in the gap": ["HSE06", "HISS", "TASK", "r²SCAN"]}, "in_HSE06": {"both_charges_can_be_the_lowest": false, "mass_weighted_distortion_angstrom_root_u": 25.6, "note": "The two charges differ in their bonds, so the distortion and any relaxation energy include that rebonding, which may have a barrier.", "from the edges of monoclinic HfO₂, eV": {"over_valence": 1.19, "under_conduction": 4.5}, "from the edges of amorphous SiO₂, eV": {"over_valence": 1.73, "under_conduction": 5.74}, "at the fixed atoms of charge +1": {"vertical_level_eV": 4.23, "relaxation_energy_eV": 3.05}, "eV in a cell of twice the area": 1.35}}, {"charges": "0/−1", "eV": {"HSE06": 2.74, "HISS": 3.25, "TASK": 2.64, "r²SCAN": 1.73}, "against monoclinic HfO₂": {"in the gap": ["HSE06", "HISS", "TASK", "r²SCAN"]}, "in_HSE06": {"both_charges_can_be_the_lowest": false, "mass_weighted_distortion_angstrom_root_u": 22.0, "note": "The two charges differ in their bonds, so the distortion and any relaxation energy include that rebonding, which may have a barrier.", "from the edges of monoclinic HfO₂, eV": {"over_valence": 2.74, "under_conduction": 2.94}, "from the edges of amorphous SiO₂, eV": {"over_valence": 3.28, "under_conduction": 4.19}, "eV in a cell of twice the area": 2.62}}, {"charges": "0/−2", "eV": {"HSE06": 2.35, "HISS": 2.85, "TASK": 2.02, "r²SCAN": 1.51}, "against monoclinic HfO₂": {"in the gap": ["HSE06", "HISS", "TASK", "r²SCAN"]}, "in_HSE06": {"both_charges_can_be_the_lowest": true, "mass_weighted_distortion_angstrom_root_u": 29.5, "note": "The two charges differ in their bonds, so the distortion and any relaxation energy include that rebonding, which may have a barrier.", "from the edges of monoclinic HfO₂, eV": {"over_valence": 2.35, "under_conduction": 3.33}, "from the edges of amorphous SiO₂, eV": {"over_valence": 2.89, "under_conduction": 4.58}, "eV in a cell of twice the area": 2.38}}, {"charges": "−1/−2", "eV": {"HSE06": 1.96, "HISS": 2.46, "r²SCAN": 1.28}, "against monoclinic HfO₂": {"in the gap": ["HSE06", "HISS", "TASK", "r²SCAN"]}, "in_HSE06": {"both_charges_can_be_the_lowest": false, "mass_weighted_distortion_angstrom_root_u": 13.8, "note": "The two charges differ in their bonds, so the distortion and any relaxation energy include that rebonding, which may have a barrier.", "from the edges of monoclinic HfO₂, eV": {"over_valence": 1.96, "under_conduction": 3.72}, "from the edges of amorphous SiO₂, eV": {"over_valence": 2.5, "under_conduction": 4.97}, "at the fixed atoms of charge −1": {"vertical_level_eV": 3.88, "relaxation_energy_eV": 1.92}, "at the fixed atoms of charge −2": {"vertical_level_eV": 0.5, "relaxation_energy_eV": 1.46}, "eV in a cell of twice the area": 2.14}}], "U = E(q+1) + E(q−1) − 2E(q), in eV, by q": {"+1": {"HSE06": -1.33}, "0": {"HSE06": 1.56, "HISS": 1.57, "TASK": 2.25}, "−1": {"HSE06": -0.78, "HISS": -0.79, "r²SCAN": -0.45}}, "charge_states": [{"charge": "+2", "formation_energy_eV": {"HSE06": -3.04, "HISS": -3.99, "r²SCAN": -1.32}, "in_HSE06": {"atoms": [{"atom": "O268", "bonds_angstrom": {"O266": 1.19}, "iao_charge": 0.04}, {"atom": "O266", "bonds_angstrom": {"O268": 1.19}, "iao_charge": -0.01, "iao_charge_in_the_clean_stack": -0.83}, {"atom": "Hf50", "bonds_angstrom": {"O130": 1.987, "O111": 2.029, "O104": 2.116, "O135": 2.121, "O133": 2.186, "O255": 2.239}, "iao_charge": 1.62, "iao_charge_in_the_clean_stack": 1.61}, {"atom": "Si166", "bonds_angstrom": {"O265": 1.614, "O260": 1.618, "O245": 1.634, "O138": 1.651}, "bond_angles_degrees": [94.7, 99.0, 101.6, 108.6, 119.8, 128.7], "iao_charge": 1.76, "iao_charge_in_the_clean_stack": 1.76}], "new_bonds_angstrom": {"Si166–O245": 1.63, "O266–O268": 1.19}, "broken_bonds_angstrom": {"Hf50–O266": 3.75, "Si166–O266": 3.82}, "largest_move_of_a_host_atom_angstrom": {"within 5 Å": 2.29}, "hirshfeld_spins": {"O266": 0.96}, "hyperfine_couplings_MHz": [{"atom": "O268", "isotope": "O-17", "isotropic": -41.2, "principal_values": [-91.7, -88.5, 56.5]}, {"atom": "O266", "isotope": "O-17", "isotropic": -40.1, "principal_values": [-88.6, -85.1, 53.4]}, {"atom": "O140", "isotope": "O-17", "isotropic": -0.5, "principal_values": [-1.2, -0.1, -0.1]}, {"atom": "Si160", "isotope": "Si-29", "isotropic": 0.0, "principal_values": [-0.7, 0.3, 0.3]}], "localised_orbitals": [{"eV": -0.57, "spin": "up", "share_on_the_near_atoms": 0.92, "largest_shares": {"O268": 0.45, "O266": 0.44}}, {"spin": "up", "share_on_the_near_atoms": 0.81, "largest_shares": {"O266": 0.38, "O268": 0.37}}, {"eV": 4.56, "spin": "down", "filling": 0.0, "share_on_the_near_atoms": 0.94, "largest_shares": {"O268": 0.47, "O266": 0.44}}, {"eV": 4.66, "spin": "down", "filling": 0.0, "share_on_the_near_atoms": 0.98, "largest_shares": {"O268": 0.48, "O266": 0.47}}], "included_correction_for_periodic_images_eV": 0.17, "near_atoms_angstrom": {"O227": [0.34, -0.6], "Si152": [-1.05, 1.03, 0.26], "O233": [-2.1, 0.01], "Hf46": [1.34, -0.68, -1.57], "O237": [-1.09, 0.99, 1.87], "O211": [1.38, -1.21, 1.63], "O122": [-0.44, -1.28, -2.25], "O149": [2.9, -0.05, -0.26], "O145": [-1.67, 2.41, -0.33], "O249": [1.63, -2.38, -0.71], "Si161": [2.9, 1.05], "Hf42": [-2.36, -1.76, -1.81], "Hf41": [-0.1, 3.0, -1.74], "O232": [-3.15, -0.42, 1.98], "O266": [2.47, 2.3, 1.65], "Hf48": [-3.18, 1.54, -1.59], "O130": [1.95, 3.29, -1.9], "O265": [-0.11, 4.45, -0.28], "O268": [2.83, 2.49, 2.77], "O138": [0.87, -4.97, -0.25], "O135": [4.67, 2.2, -0.55], "O260": [1.27, 4.86, 2.12], "Si166": [0.48, 5.46, 0.84], "O245": [-5.36, 1.36], "Hf50": [3.79, 3.9, -1.48], "O104": [4.15, 2.57, -3.08], "O255": [3.3, -5.59, -0.7], "O133": [5.31, 4.6, -0.07], "O111": [4.99, 4.93, -2.75]}}, "change of HSE06's formation energy in a cell of twice the area, eV": 0.13, "higher_forms_without_the_electronic_search": {"HSE06": [{"eV_higher": 0.09, "new_bonds_angstrom": {"Si166–O245": 1.63, "O266–O268": 1.19}, "broken_bonds_angstrom": {"Hf50–O266": 4.58, "Si166–O266": 4.25}}], "r²SCAN": [{"eV_higher": 0.05, "new_bonds_angstrom": {"Hf50–O268": 2.7, "Si166–O245": 1.64, "O266–O268": 1.2}, "broken_bonds_angstrom": {"Hf50–O266": 3.64, "Si166–O266": 3.94}}, {"eV_higher": 1.49, "net_spin_moment_mu_B": 0, "new_bonds_angstrom": {"Si166–O245": 1.64, "O266–O268": 1.22}, "broken_bonds_angstrom": {"Si166–O266": 3.03}}, {"eV_higher": 1.82, "net_spin_moment_mu_B": 0, "new_bonds_angstrom": {"Hf50–O268": 2.25, "Si166–O245": 1.67, "O266–O268": 1.28}}]}}, {"charge": "+1", "in_HSE06": {"atoms": [{"atom": "O268", "bonds_angstrom": {"O266": 1.297, "Hf50": 2.284}, "bond_angles_degrees": [68.8], "iao_charge": -0.15}, {"atom": "O266", "bonds_angstrom": {"O268": 1.297, "Si166": 1.952, "Hf50": 2.181}, "bond_angles_degrees": [77.5, 129.0, 151.5], "iao_charge": -0.2, "iao_charge_in_the_clean_stack": -0.83}], "new_bonds_angstrom": {"Hf50–O268": 2.28, "Si166–O245": 1.69, "O266–O268": 1.3}, "largest_move_of_a_host_atom_angstrom": {"within 5 Å": 0.83, "beyond": 0.39}, "hirshfeld_spins": {"O268": 0.56, "O266": 0.39}, "hyperfine_couplings_MHz": [{"atom": "O268", "isotope": "O-17", "isotropic": -45.5, "principal_values": [-252.8, 54.9, 61.5]}, {"atom": "O266", "isotope": "O-17", "isotropic": -47.4, "principal_values": [-199.3, 26.0, 31.0]}, {"atom": "O138", "isotope": "O-17", "isotropic": -3.2, "principal_values": [-7.3, -1.1]}, {"atom": "O133", "isotope": "O-17", "isotropic": -3.2, "principal_values": [-6.5, -1.5]}], "localised_orbitals": [{"eV": 3.34, "spin": "down", "filling": 0.0, "share_on_the_near_atoms": 0.98, "largest_shares": {"O268": 0.54, "O266": 0.37}}], "included_correction_for_periodic_images_eV": 0.08, "near_atoms_angstrom": {"O227": [0.36, 0.98, -0.59], "Si152": [-1.03, 0.99, 0.26], "O233": [-2.07, -0.03, -0.51], "Hf46": [1.35, -0.7, -1.56], "O237": [-1.07, 0.98, 1.88], "O211": [1.41, -1.2, 1.67], "O122": [-0.44, -1.3, -2.24], "O149": [2.89, -0.02, -0.24], "O145": [-1.66, 2.37, -0.33], "O249": [1.64, -2.39, -0.68], "Si161": [2.91, -0.95, 1.07], "Hf42": [-2.34, -1.81, -1.78], "Hf41": [-0.11, 2.97, -1.77], "O232": [-3.12, -0.45, 1.99], "Hf48": [-3.16, 1.51, -1.59], "O265": [-0.23, 4.44, -0.33], "O266": [2.17, 4.31, 0.18], "O268": [3.08, 3.69, 0.87], "Si166": [0.61, 5.28, 0.81], "Hf50": [3.71, 3.91, -1.32]}}, "change of HSE06's formation energy in a cell of twice the area, eV": 0.04, "higher_forms_without_the_electronic_search": {"r²SCAN": [{"eV_higher": 0.27, "new_bonds_angstrom": {"Hf32–O227": 2.31, "Hf41–O268": 2.74, "Hf46–O268": 2.05, "O94–O227": 1.47, "Si152–O268": 1.6}, "broken_bonds_angstrom": {"Si152–O227": 3.27}}, {"eV_higher": 0.56, "new_bonds_angstrom": {"Hf45–O146": 2.83, "Hf46–O94": 2.79, "O133–Si171": 2.12, "O149–O268": 1.33, "Si161–O249": 1.75}, "broken_bonds_angstrom": {"Hf44–O149": 3.01}}, {"eV_higher": 0.63, "new_bonds_angstrom": {"Si152–O268": 1.66, "O227–O268": 1.47}, "broken_bonds_angstrom": {"Si152–O227": 2.43}}, {"eV_higher": 1.22, "new_bonds_angstrom": {"O149–O268": 1.34, "Si161–O268": 1.7}, "broken_bonds_angstrom": {"O149–Si161": 2.54}}]}}, {"charge": "0", "formation_energy_eV": {"HSE06": 0.66, "HISS": 0.68, "r²SCAN": 0.53}, "in_HSE06": {"net_spin_moment_mu_B": 0, "atoms": [{"atom": "O268", "bonds_angstrom": {"Si152": 1.586, "Hf46": 1.989}, "bond_angles_degrees": [142.0], "iao_charge": -0.84}, {"atom": "Hf45", "bonds_angstrom": {"O249": 1.935, "O124": 2.041, "O255": 2.086, "O117": 2.114, "O98": 2.163, "O106": 2.198}, "iao_charge": 1.54, "iao_charge_in_the_clean_stack": 1.57}, {"atom": "O138", "bonds_angstrom": {"Si166": 1.671, "Hf41": 2.089, "Hf47": 2.282}, "bond_angles_degrees": [102.9, 105.1, 151.7], "iao_charge": -0.86, "iao_charge_in_the_clean_stack": -0.86}, {"atom": "Hf47", "bonds_angstrom": {"O241": 1.908, "O245": 1.996, "O129": 2.057, "O117": 2.128, "O138": 2.282, "O105": 2.552}, "iao_charge": 1.6, "iao_charge_in_the_clean_stack": 1.64}, {"atom": "O265", "bonds_angstrom": {"Si166": 1.633, "Si152": 1.643, "Hf41": 2.54}, "bond_angles_degrees": [89.0, 89.8, 136.5], "iao_charge": -0.91, "iao_charge_in_the_clean_stack": -0.84}, {"atom": "Si152", "bonds_angstrom": {"O268": 1.586, "O237": 1.618, "O265": 1.643, "O145": 1.663}, "bond_angles_degrees": [96.0, 101.7, 111.1, 111.3, 112.2, 121.1], "iao_charge": 1.78, "iao_charge_in_the_clean_stack": 1.76}, {"atom": "O227", "bonds_angstrom": {"O94": 1.447, "Hf41": 2.115, "Hf46": 2.391}, "bond_angles_degrees": [77.0, 127.8, 131.8], "iao_charge": -0.41, "iao_charge_in_the_clean_stack": -0.88}, {"atom": "O233", "bonds_angstrom": {"Si189": 1.81, "Hf48": 1.994, "Hf42": 2.068}, "bond_angles_degrees": [107.8, 110.3, 114.1], "iao_charge": -0.77, "iao_charge_in_the_clean_stack": -0.86}], "new_bonds_angstrom": {"Hf41–O138": 2.09, "Hf46–O268": 1.99, "O94–O227": 1.45, "Si152–O265": 1.64, "Si152–O268": 1.59, "Si189–O233": 1.81}, "broken_bonds_angstrom": {"Hf45–O138": 4.09, "Hf47–O265": 4.68, "Si152–O227": 3.17, "Si152–O233": 2.93}, "largest_move_of_a_host_atom_angstrom": {"within 5 Å": 2.25, "beyond": 0.43}, "included_correction_for_periodic_images_eV": -0.01, "near_atoms_angstrom": {"O268": [0.0, 0.0, 0.0], "Si152": [-0.48, 1.35, 0.67], "Hf46": [1.22, -0.71], "O265": [0.84, 2.31, 0.47], "O145": [-1.47, 2.21, -0.35], "O227": [0.08, 1.11, -2.44], "O233": [-2.64, -0.17, -0.59], "O122": [-0.46, -1.51, -2.23], "O211": [1.66, -1.16, 1.87], "O237": [1.39, 2.2], "O149": [2.89, -0.04, -0.25], "O249": [1.6, -2.47, -0.62], "Si161": [3.07, -0.91, 1.11], "O232": [-2.82, -0.35, 1.9], "Hf42": [-2.42, -1.8, -1.84], "Hf41": [-0.08, 3.11, -1.76], "Hf48": [-3.15, 1.52, -1.52], "Si189": [-3.87, -0.6, 0.67], "O94": [0.38, 1.89, -3.63], "Si166": [1.25, 3.85, 0.82], "O106": [1.86, -2.14, -3.19], "O241": [-2.11, -3.61], "O138": [0.29, 4.59, -0.33], "Hf45": [2.29, -3.81, -1.83], "O117": [0.38, -4.49, -2.44], "O245": [-0.99, -5.04, 0.9], "Hf47": [-1.09, -5.22, -1.08], "O105": [-0.38, 4.75, -2.99], "O124": [4.23, -3.4, -2.34], "O129": [5.34, -1.8], "O255": [3.26, -5.25, -0.67], "O98": [-5.07, -3.57]}}, "change of HSE06's formation energy in a cell of twice the area, eV": 0.2, "higher_forms_without_the_electronic_search": {"r²SCAN": [{"eV_higher": 0.37, "net_spin_moment_mu_B": 0, "new_bonds_angstrom": {"Hf32–O227": 2.26, "Hf41–O268": 2.79, "Hf46–O268": 2.08, "O94–O227": 1.48, "Si152–O268": 1.59}, "broken_bonds_angstrom": {"Si152–O227": 3.29}}, {"eV_higher": 0.41, "net_spin_moment_mu_B": 0, "new_bonds_angstrom": {"Hf32–O227": 2.27, "Hf41–O268": 2.71, "Hf46–O268": 2.08, "O94–O227": 1.48, "Si152–O268": 1.6, "Si161–O249": 1.91}, "broken_bonds_angstrom": {"Si152–O227": 3.29}}, {"eV_higher": 0.48, "net_spin_moment_mu_B": 0, "new_bonds_angstrom": {"Hf41–O268": 2.13, "Hf46–O268": 2.13, "O227–O268": 1.47}, "broken_bonds_angstrom": {"Hf41–O227": 3.14}}, {"eV_higher": 0.66, "net_spin_moment_mu_B": 0, "new_bonds_angstrom": {"Si152–O268": 1.65, "O237–O268": 1.47}, "broken_bonds_angstrom": {"Si152–O237": 2.51}}, {"eV_higher": 0.97, "net_spin_moment_mu_B": 0, "new_bonds_angstrom": {"Hf46–O94": 2.71, "O149–O268": 1.43, "Si161–O249": 1.77, "Si161–O268": 1.7}, "broken_bonds_angstrom": {"O149–Si161": 2.67}}, {"eV_higher": 1.05, "net_spin_moment_mu_B": 0, "new_bonds_angstrom": {"Hf50–O268": 2.03, "Si166–O245": 1.76, "O266–O268": 1.46}}, {"eV_higher": 1.2, "net_spin_moment_mu_B": 0, "new_bonds_angstrom": {"Hf50–O268": 2.04, "Si166–O245": 1.76, "O266–O268": 1.47}}, {"eV_higher": 1.42, "net_spin_moment_mu_B": 0, "new_bonds_angstrom": {"Hf45–O146": 2.75, "Hf46–O268": 2.13, "O133–Si171": 1.99, "O149–O268": 1.52, "Si161–O249": 1.8, "Si161–O268": 1.77}}, {"eV_higher": 1.67, "net_spin_moment_mu_B": 0, "new_bonds_angstrom": {"O149–O268": 1.52, "Si161–O268": 1.7}}]}}, {"charge": "−1", "formation_energy_eV": {"HSE06": 3.4, "HISS": 3.93, "r²SCAN": 2.26}, "in_HSE06": {"atoms": [{"atom": "O268", "bonds_angstrom": {"Hf41": 2.118, "Hf46": 2.191, "Hf32": 2.244}, "bond_angles_degrees": [100.7, 120.2, 137.9], "iao_charge": -0.59}, {"atom": "O94", "bonds_angstrom": {"Hf32": 2.087, "Hf40": 2.095, "Hf41": 2.248}, "bond_angles_degrees": [101.6, 103.0, 139.0], "iao_charge": -0.62, "iao_charge_in_the_clean_stack": -0.78}, {"atom": "Hf41", "bonds_angstrom": {"O265": 2.019, "O130": 2.067, "O105": 2.111, "O268": 2.118, "O145": 2.186, "O116": 2.192, "O94": 2.248}, "iao_charge": 1.56, "iao_charge_in_the_clean_stack": 1.59}, {"atom": "O227", "bonds_angstrom": {"Si152": 1.579, "Hf46": 2.041}, "bond_angles_degrees": [133.8], "iao_charge": -0.86, "iao_charge_in_the_clean_stack": -0.88}], "new_bonds_angstrom": {"Hf32–O268": 2.24, "Hf41–O268": 2.12, "Hf46–O268": 2.19, "Si161–O249": 1.83}, "broken_bonds_angstrom": {"Hf41–O227": 3.1}, "largest_move_of_a_host_atom_angstrom": {"within 5 Å": 0.81, "beyond": 0.47}, "hirshfeld_spins": {"O268": 0.5, "O94": 0.41}, "hyperfine_couplings_MHz": [{"atom": "O268", "isotope": "O-17", "isotropic": -67.3, "principal_values": [-248.2, 22.8, 23.6]}, {"atom": "O94", "isotope": "O-17", "isotropic": -54.5, "principal_values": [-203.4, 19.6, 20.3]}, {"atom": "O83", "isotope": "O-17", "isotropic": -6.3, "principal_values": [-13.4, -2.9, -2.7]}, {"atom": "O227", "isotope": "O-17", "isotropic": -1.8, "principal_values": [-10.6, 2.5, 2.6]}], "localised_orbitals": [{"eV": 3.53, "spin": "down", "filling": 0.0, "share_on_the_near_atoms": 0.93, "largest_shares": {"O268": 0.45, "O94": 0.36}}], "included_correction_for_periodic_images_eV": 0.02, "near_atoms_angstrom": {"O227": [0.5, 0.61, -0.04], "Si152": [-0.98, 0.95, 0.4], "O233": [-2.06, -0.02, -0.42], "Hf46": [1.3, -0.43, -1.6], "O237": [-1.22, 1.08, 2.01], "O122": [-0.36, -1.49, -2.1], "O211": [1.37, -1.46, 1.68], "O268": [-0.04, 1.04, -2.54], "O145": [-1.44, 2.31, -0.37], "O249": [1.81, -2.17, -0.59], "O149": [2.97, -0.09, -0.4], "Si161": [2.74, 0.73], "Hf42": [-2.3, -1.78, -1.74], "Hf41": [-0.03, 3.05, -1.88], "Hf48": [-3.05, 1.53, -1.53], "O232": [-3.2, -0.45, 2.09], "O130": [2.02, 3.14, -2.12], "O265": [0.12, 4.33, -0.32], "O116": [-1.98, 2.72, -2.83], "O94": [0.37, 2.41, -3.99], "Hf32": [-1.29, 1.21, -4.39], "Hf40": [2.46, 2.29, -4.06], "O105": [-0.29, 4.86, -2.94]}}, "change of HSE06's formation energy in a cell of twice the area, eV": 0.07, "higher_forms_without_the_electronic_search": {"HSE06": [{"eV_higher": 0.05, "new_bonds_angstrom": {"Hf32–O227": 2.24, "Hf46–O268": 2.04, "Si152–O268": 1.58, "Si161–O249": 1.83}, "broken_bonds_angstrom": {"Si152–O227": 3.09}}], "r²SCAN": [{"eV_higher": 0.05, "new_bonds_angstrom": {"Hf32–O227": 2.24, "Hf46–O268": 2.04, "Si152–O268": 1.58, "Si161–O249": 1.84}, "broken_bonds_angstrom": {"Si152–O227": 3.08}}, {"eV_higher": 0.12, "new_bonds_angstrom": {"Hf32–O227": 2.51, "Hf45–O146": 2.27, "Hf46–O268": 2.42, "O133–Si171": 1.97, "O146–Si157": 2.17, "Si152–O268": 1.66, "Si161–O249": 1.63, "Si161–O268": 1.68}, "broken_bonds_angstrom": {"O146–Si161": 3.44, "O149–Si161": 2.65, "Si152–O227": 2.94}}, {"eV_higher": 0.4, "new_bonds_angstrom": {"Hf46–O268": 2.3, "Si152–O268": 1.76}}, {"eV_higher": 0.64, "new_bonds_angstrom": {"Hf46–O268": 2.11, "Si152–O268": 1.59, "Si161–O249": 1.89}, "broken_bonds_angstrom": {"Si152–O227": 2.77}}]}}, {"charge": "−2", "formation_energy_eV": {"HSE06": 5.36, "HISS": 6.39, "r²SCAN": 3.54}, "in_HSE06": {"net_spin_moment_mu_B": 0, "atoms": [{"atom": "O268", "bonds_angstrom": {"Si152": 1.618, "Si161": 1.79, "Hf46": 2.272}, "bond_angles_degrees": [80.9, 121.6, 151.2], "iao_charge": -0.86}, {"atom": "O146", "bonds_angstrom": {"Si184": 1.634, "Si157": 1.992, "Hf45": 2.33, "Hf49": 2.615}, "bond_angles_degrees": [86.8, 87.4, 96.4, 97.7, 129.1, 134.4], "iao_charge": -0.91, "iao_charge_in_the_clean_stack": -0.93}, {"atom": "Si161", "bonds_angstrom": {"O267": 1.653, "O211": 1.689, "O249": 1.701, "O149": 1.789, "O268": 1.79}, "iao_charge": 1.73, "iao_charge_in_the_clean_stack": 1.78}, {"atom": "Si152", "bonds_angstrom": {"O268": 1.618, "O145": 1.624, "O237": 1.628, "O233": 1.649}, "bond_angles_degrees": [95.7, 110.0, 110.8, 111.7, 113.4, 114.3], "iao_charge": 1.78, "iao_charge_in_the_clean_stack": 1.76}, {"atom": "O227", "bonds_angstrom": {"Hf46": 1.991, "Hf41": 2.051, "Hf32": 2.3}, "bond_angles_degrees": [95.2, 128.2, 129.7], "iao_charge": -0.77, "iao_charge_in_the_clean_stack": -0.88}], "new_bonds_angstrom": {"Hf32–O227": 2.3, "Hf45–O146": 2.33, "Hf46–O268": 2.27, "O133–Si171": 2.06, "O146–Si157": 1.99, "Si152–O268": 1.62, "Si161–O249": 1.7, "Si161–O268": 1.79}, "broken_bonds_angstrom": {"O146–Si161": 3.45, "Si152–O227": 2.98}, "largest_move_of_a_host_atom_angstrom": {"within 5 Å": 1.83, "beyond": 1.34}, "included_correction_for_periodic_images_eV": 0.14, "near_atoms_angstrom": {"O268": [0.55, 0.24, 0.24], "Si152": [-0.95, 0.81, 0.47], "O233": [-2.05, -0.09, -0.37], "Si161": [1.93, -0.78, 0.73], "Hf46": [1.28, -0.39, -1.82], "O211": [0.86, -1.49, 1.84], "O145": [2.2, -0.32], "O227": [-0.01, 1.03, -2.36], "O237": [-1.29, 0.99, 2.05], "O122": [-0.37, -1.55, -2.08], "O249": [1.83, -2.02, -0.43], "O149": [2.75, 0.23, -0.49], "Hf42": [-2.33, -1.77, -1.71], "Hf41": [0.01, 3.04, -1.95], "O267": [3.1, -0.63, 1.88], "Hf48": [-3.0, 1.55, -1.51], "O232": [-3.44, -0.4, 2.15], "O265": [0.12, 4.39, -0.4], "Hf32": [-1.16, 1.23, -4.34], "Hf45": [2.38, -3.8, -1.5], "O146": [3.98, -3.5, 0.18], "Si184": [3.83, -3.72, 1.79], "Hf49": [-5.54, -2.74, -1.39], "Si157": [4.78, -5.33, 0.11]}}, "change of HSE06's formation energy in a cell of twice the area, eV": 0.25, "higher_forms_without_the_electronic_search": {"r²SCAN": [{"eV_higher": 0.11, "net_spin_moment_mu_B": 0, "new_bonds_angstrom": {"Hf32–O268": 2.21, "Hf41–O268": 2.05, "Hf46–O268": 2.06, "Si161–O249": 1.8}, "broken_bonds_angstrom": {"Hf41–O227": 3.21}}, {"eV_higher": 0.16, "net_spin_moment_mu_B": 0, "new_bonds_angstrom": {"Hf32–O227": 2.21, "Hf46–O268": 2.05, "Si152–O268": 1.58, "Si161–O249": 1.8}, "broken_bonds_angstrom": {"Si152–O227": 2.99}}, {"eV_higher": 0.32, "net_spin_moment_mu_B": 0, "new_bonds_angstrom": {"Hf32–O227": 2.34, "Hf41–O268": 2.47, "Hf46–O211": 2.1, "Hf46–O233": 2.82, "Hf46–O268": 2.09, "Hf49–O146": 2.5, "Si152–O268": 1.61, "Si161–O191": 1.69, "Si161–O249": 1.67}, "broken_bonds_angstrom": {"Hf46–O106": 3.31, "Hf46–O118": 3.04, "Si152–O227": 3.02, "Si161–O211": 3.16}}, {"eV_higher": 0.95, "net_spin_moment_mu_B": 0, "new_bonds_angstrom": {"Hf46–O268": 1.99, "Si152–O268": 1.65}}]}}], "to_add_to_HSE06's_formation_energies_eV": {"with O from amorphous SiO₂ that is in equilibrium with the element Si": 4.29}, "agreement_of_the_functionals": {"formation_energies_of_one_sign": "4 of 5"}, "run_times": ["r²SCAN relaxation in our DFT code, 28 runs (267 to 268 atoms): 128 to 2,704 s each on 16 vCPUs (AMD EPYC, AMD EPYC 9755, AMD EPYC 9R45, Intel Xeon).", "search of the defect's forms with the learned potential PET-MAD, 2 runs (268 atoms): 638 to 964 s each on 16 vCPUs (AMD EPYC).", "r²SCAN single point with a search for lower states in our DFT code, 2 runs (267 to 268 atoms): 174 to 707 s each on 32 vCPUs (AMD EPYC, Intel Xeon).", "r²SCAN rough single points on the proposed forms in our DFT code, 8 runs (268 atoms): 208 to 458 s each on 16 vCPUs (AMD EPYC, AMD EPYC 9755, Intel Xeon, Intel Xeon 6975P-C).", "relaxations with a learned potential, and not DFT, 10 runs (268 atoms): 7 to 24 s each on one shared H100.", "r²SCAN relaxation in our DFT code, 23 runs (268 atoms): 15 to 45 s each on one H100.", "r²SCAN single point with a search for lower states in our DFT code, 5 runs (268 atoms): 18 to 32 s each on one H100.", "HSE06 relaxation in our DFT code, 10 runs (267 to 268 atoms): 345 to 1,683 s each on 32 vCPUs (AMD EPYC, Intel Xeon).", "HSE06 single point with a search for lower states in our DFT code (267 atoms): 61 s on one H200.", "HSE06 single point with a search for lower states in our DFT code, 10 runs (268 atoms): 1,579 to 8,719 s each on 32 vCPUs (AMD EPYC, Intel Xeon).", "HISS single point with a search for lower states in our DFT code, 5 runs (268 atoms): 1,404 to 8,334 s each on 32 vCPUs (AMD EPYC, Intel Xeon).", "HISS single point with a search for lower states in our DFT code (267 atoms): 89 s on one H200.", "TASK single point with a search for lower states in our DFT code, 5 runs (268 atoms): 210 to 1,275 s each on 32 vCPUs (AMD EPYC, Intel Xeon).", "TASK single point with a search for lower states in our DFT code (267 atoms): 20 s on one H200.", "HSE06 relaxation in our DFT code, 6 runs (534 to 535 atoms): 54 to 236 s each on one H100."]}